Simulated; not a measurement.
{"material": "amorphous Pb₅₀Bi₃₀Te₂₀ oxide", "nominal_atomic_percent": {"Bi": 12.77, "O": 57.45, "Pb": 21.28, "Te": 8.51}, "how_its_cells_were_made": "The learned potential PET-MAD-S 1.6 cooled 6 melts of about 100 atoms (starting temperature 3900 to 4400 K) at 86 to 96 K/ps, with its pressure corrected to DFT's, to 45% of their starting temperature, and then to 300 K in a few ps. VASP, in r²SCAN+rVV10 without spin, then relaxed each glass's atoms and volume at 0 K. Springs kept the hot anions from pairing. So fast a quench leaves more disorder than a real glass has, and the composition may really crystallise or unmix.", "cell": "Number 3 of 6. One cell's values scatter about the glass's.", "atoms_in_the_cell": {"Bi": 12, "O": 57, "Pb": 21, "Te": 9}, "structure": {"method": "A learned potential's quench, last relaxed in r²SCAN+rVV10 by our DFT code.", "cubic_cell_side_angstrom": 12.374, "positions_angstrom": {"Bi": [[10.61, 8.9, 11.29], [0.47, 2.44, 9.44], [5.19, 0.17, 0.57], [8.45, 5.6, 2.89], [5.66, 10.92, 3.75], [8.05, 8.29, 4.83], [4.79, 9.24, 11.74], [2.34, 11.31, 5.73], [3.59, 0.2, 9.09], [10.32, 0.19, 10.54], [11.57, 7.28, 2.35], [2.3, 9.94, 2.24]], "O": [[9.71, 4.3, 8.17], [12.34, 0.51, 10.27], [7.96, 6.38, 0.95], [3.23, 2.8, 2.89], [6.63, 9.15, 8.81], [7.08, 6.49, 7.96], [4.67, 4.38, 7.93], [0.67, 11.04, 1.28], [10.29, 1.05, 0.45], [10.69, 2.98, 10.5], [8.14, 2.8, 11.86], [3.39, 0.28, 4.42], [2.18, 4.54, 0.88], [6.68, 7.49, 3.48], [11.75, 11.39, 6.67], [3.99, 1.84, 10.59], [5.21, 11.37, 10.83], [2.75, 9.64, 12.37], [8.87, 12.31, 6.54], [10.58, 10.91, 11.92], [4.25, 11.08, 7.26], [11.24, 1.63, 7.69], [1.94, 7.42, 7.51], [7.75, 10.45, 3.72], [5.77, 6.78, 10.41], [0.91, 3.03, 5.98], [6.09, 9.55, 5.93], [4.59, 5.22, 2.29], [11.78, 8.43, 7.83], [5.38, 10.48, 1.07], [12.04, 6.38, 0.48], [3.71, 4.51, 10.89], [1.95, 1.36, 8.23], [10.72, 8.81, 1.09], [5.84, 0.45, 2.69], [10.64, 10.63, 9.29], [1.89, 4.47, 8.14], [3.03, 0.07, 1.2], [1.34, 8.09, 1.88], [3.32, 9.38, 5.48], [6.31, 0.05, 5.21], [4.53, 7.18, 6.07], [11.0, 1.44, 4.96], [7.35, 8.96, 11.33], [8.35, 6.1, 5.39], [0.65, 4.04, 3.01], [0.26, 8.9, 10.86], [9.28, 7.56, 3.2], [1.26, 10.94, 3.95], [12.24, 6.2, 6.1], [1.48, 2.63, 11.47], [10.49, 5.2, 2.46], [8.42, 2.11, 9.04], [5.13, 1.26, 8.12], [7.67, 0.06, 0.18], [5.36, 7.65, 0.85], [3.02, 4.83, 5.51]], "Pb": [[9.29, 6.36, 7.33], [4.58, 7.38, 2.89], [10.89, 11.05, 1.75], [5.87, 5.38, 6.22], [7.33, 11.0, 10.36], [1.59, 7.4, 12.1], [2.27, 7.01, 5.26], [5.97, 5.54, 0.17], [1.71, 0.91, 2.86], [8.52, 0.14, 4.33], [11.65, 4.09, 4.74], [0.46, 10.18, 8.88], [5.0, 1.86, 4.31], [9.17, 2.27, 6.86], [3.6, 5.95, 9.1], [11.94, 4.12, 0.9], [6.48, 11.83, 7.33], [5.68, 3.0, 9.43], [1.74, 11.66, 11.83], [7.72, 8.62, 1.32], [9.87, 10.36, 7.19]], "Te": [[3.22, 3.07, 11.98], [2.67, 4.6, 2.74], [9.07, 3.67, 9.93], [12.22, 0.86, 6.25], [4.59, 9.0, 6.92], [8.54, 1.58, 0.84], [0.22, 6.73, 7.86], [2.64, 3.44, 6.74], [7.28, 7.6, 9.66]]}}, "density": {"method": "The volume that VASP's r²SCAN+rVV10 gave after the learned potential's quench.", "known_error": "It was 4% from the measured density (root mean square) in 45 oxide glasses and dense films.", "g_per_cm3": 7.82}, "thermal_conductivity": {"method": "Calculated by the harmonic theory of Allen and Feldman, in r²SCAN+rVV10 without spin, by our plane-wave PAW DFT code. That relaxed the cell's atoms again at its volume, to 0.003 eV/Å, and found its force constants by perturbation theory, at 500 eV and Γ. They were interpolated to 4×4×4 wavevectors, with the long-ranged forces of the Born charges. A mode's diffusivity sums its couplings to the others by the heat flux, and we gave that sum's delta function a Gaussian's standard deviation of 0.65 meV, which is four spacings of the lower half of the modes. The modes have Bose–Einstein statistics, and the structure is frozen at every temperature. Anharmonicity, the long free paths of sound waves, any electrons' heat and a film's interfaces are left out.", "known_error": "It usually reads low, and it failed its check on films. For about 55 bulk oxide glasses at room temperature, it gave a median 0.8 of the measured value, and 0.65 to 1.1 for eight in ten. About a quarter of those were measured as diffusivities, which we multiplied by our own heat capacities. For 19 oxide and nitride films the median was 0.8 too, but that range was 0.5 to 1.6, and it predicted the changes between one laboratory's films no better than assuming none. In–Zn and In–Ga–Zn oxides read 0.45 to 0.75, and no oxide of Hf or Zr could be checked. Other temperatures are nearly unchecked, and the cold values can be much lower still, as Si₃N₄'s was at 100 K.", "at_300_k_w_per_m_k": 0.357, "along_x_y_and_z_at_300_k_w_per_m_k": [0.37, 0.339, 0.363], "by_temperature_w_per_m_k": {"100 K": 0.215, "150 K": 0.272, "200 K": 0.312, "250 K": 0.339, "300 K": 0.357, "400 K": 0.379, "500 K": 0.39, "600 K": 0.397}}, "dielectric_response": {"method": "Perturbation theory in r²SCAN+rVV10 by our DFT code, on a shifted 2×2×2 mesh, with the ions' part from the harmonic modes at Γ. One soft mode can dominate that part in a cell.", "known_error": "These weren't themselves checked against measurements. In 356 oxide cells both constants were a median 2% above those of a method in VASP, whose static constant erred by about 25% against measured oxides. That one was 1.6 to 1.8 times too high for five of nine films with much La or Zr, and only 0.4 to 0.6 of the four highest measured constants, those of Nb₂O₅, SrTa₂O₆, LaLuO₃ and a bismuth borate.", "electronic_dielectric_constant": 5.07, "static_dielectric_constant": 25.7, "mean_born_charges_e": {"Bi": 3.86, "O": -2.48, "Pb": 2.92, "Te": 3.77}}, "run_times": ["r²SCAN+rVV10 relaxation, perturbation theory with a field and Allen–Feldman sums in our DFT code (99 atoms): 1,000 s on 16 vCPUs (AMD EPYC)."]}